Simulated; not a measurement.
{"formula": "Ca3EuBi2O", "space_group": "I4mm", "property": "magnetic ground state among collinear orders", "method": {"name": "r²SCAN+rVV10", "program": "dft", "known_error": "On compounds whose moments are Eu's in our tests, it told rightly whether a magnet has a net moment or is an antiferromagnet in 40 of 65, gave a net moment to 25 of the 51 antiferromagnets, and gave moments to all 6 that have no magnetic order. Its competing phases and elements may have used any of our builds. Put on one zero, their energies agreed within 0.13 meV per atom in nine of ten, but about one magnetic run in fifty ended in another state."}, "notes": ["The moments are spins alone, and a site's is that within a sphere whose radius is about 0.4 of its atom's shortest bond.", "The values with spin–orbit coupling rest on a further run, with no atom moved and the spins started along c. All the others leave it out.", "r²SCAN can make the volume of a compound of divalent Eu 5% too small.", "r²SCAN puts europium's filled 4f states too high, so the real gap may be much wider than r²SCAN's.", "With spin–orbit coupling a gap in r²SCAN+rVV10 is usually too narrow, so it needn't be nearer the real one than the gap without."], "caution": "Some of these results are doubtful; see the notes after them.", "structure": {"cell": {"a": 4.743, "c": 16.67}, "sites": [["Ca", "2a", 0, 0, 0], ["Ca", "4b", 0, 0.5, 0.1584], ["Eu", "2a", 0, 0, 0.3264], ["Bi", "2a", 0, 0, 0.5216], ["Bi", "2a", 0, 0, 0.7989], ["O", "2a", 0, 0, 0.1521]], "relaxed_in": "r²SCAN+rVV10", "starting_structure": "a calculated one from the Open Quantum Materials Database"}, "values": {"magnetic_order": "antiferromagnetic", "kind_of_order_is_decided_in_this_method": true, "net_moment_μB_per_formula_unit": 0.0, "site_moments_μB": {"Eu": [6.86, -6.86]}, "with_spin_orbit": {"sizes_of_spin_moments_μB": {"Eu": 6.83}}, "without_it_on_the_same_k_points": {"sizes_of_spin_moments_μB": {"Eu": 6.86}}, "list_of_orders": [{"order": "the ground state's order (spins opposed in half of the Eu–Eu pairs at 4.74 Å and half at 8.98 Å)", "energy_meV_per_magnetic_atom": -3.9}, {"order": "parallel spins", "energy_meV_per_magnetic_atom": 0}, {"order": "spins opposed in none of the Eu–Eu pairs at 4.74 Å and all at 8.98 Å", "energy_meV_per_magnetic_atom": 0.4}, {"order": "spins opposed in all of the Eu–Eu pairs at 4.74 Å and half at 8.98 Å", "energy_meV_per_magnetic_atom": 5.6}]}, "ground_state": {"method": "r²SCAN+rVV10", "program": "dft", "energy_above_hull_meV_per_atom": 1}, "notes_on_the_results": {"notes": ["By their coarse meshes of k-points, the list's energies can be several meV off.", "The crystal's relaxation moved far from the starting structure.", "Spins are opposed in half of the Eu–Eu pairs at 4.74 Å and in all at 6.71 Å. The spins form alternating (101) layers, 4.6 Å apart.", "This is the lowest state found from four collinear starts. The list's distances and energies, per Eu, are from rougher runs with fewer k-points, on the structure relaxed from parallel spins. With the full k-points, and relaxed only where that promised a gain, this state lies 3.9 meV per Eu below parallel spins. Relaxing this order promised next to no gain, so its structure is the one to which the parallel start relaxed."]}}